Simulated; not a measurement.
{"formula": "CuZn2F8", "space_group": "C2/m", "property": "relaxed structure and formation energy", "method": {"name": "r²SCAN", "program": "dft", "known_error": "On oxides and halides in our tests, it missed measured formation enthalpies by 0.07 eV per atom and volumes by 1% on average. Its competing phases and elements may have used one too. Put on one zero, their energies agreed within 0.13 meV per atom in nine of ten, but about one magnetic run in fifty ended in another state."}, "notes": ["A learned potential took the relaxation's first steps, and DFT finished it. No distortion of lower symmetry was looked for, except any that an order of spins or orbitals brings, so the crystal may be unstable against one.", "The hull is built from a list of measured and predicted phases of these elements, in the same method. Most of those were relaxed by a learned potential and then loosely by DFT, which in a few left the potential's cell as it was.", "In our tests the cohesive energies of 22 transition metals missed by 0.4 eV per atom on average, and a compound carries its elements' errors in proportion.", "The states at the Fermi level are averaged over about 0.1 eV.", "A label such as F1 counts that element's sites, in the structure's order.", "The formation energy is relative to fcc Cu, hcp Zn and F₂ molecules.", "Our list of phases has no other structure of this formula, so none was compared.", "Without a U, r²SCAN can turn an insulating oxide or halide with moments into a metal.", "r²SCAN can give a metal moments that are too large, or that the real one lacks, and can choose the wrong order."], "caution": "Some of these results are doubtful; see the notes after them.", "structure": {"cell": {"a": 8.801, "b": 6.475, "c": 4.318, "beta": 90.92}, "sites": [["Cu", "2a", 0, 0, 0], ["Zn", "4i", 0.3754, 0, 0.7455], ["F", "4i", 0.1607, 0, 0.7293], ["F", "4i", 0.4034, 0, 0.26], ["F", "8j", 0.1077, 0.203, 0.2173]], "relaxed_in": "r²SCAN", "before_relaxation": {"source": "a calculated one from the Alexandria database", "space_group": "C2/m", "cell": {"a": 8.99, "b": 6.635, "c": 4.363, "beta": 91.44}, "sites": [["Cu", "2a", 0, 0, 0], ["Zn", "4i", 0.3752, 0, 0.7447], ["F", "4i", 0.1599, 0, 0.7285], ["F", "4i", 0.4031, 0, 0.2606], ["F", "8j", 0.1071, 0.2017, 0.2164]]}}, "values": {"formation_energy_eV_per_atom": -1.951, "energy_above_hull_meV_per_atom": 71, "cohesive_energy_eV_per_atom": 3.21, "band_gap_eV": 0.0, "states_at_fermi_level_per_eV_per_atom": 0.21, "unenhanced_sommerfeld_coefficient_mJ_per_K2_per_mol_of_atoms": 0.48, "density_g_per_cm3": 4.67, "volume_Å3_per_atom": 11.18, "magnetic_order": "ferromagnetic", "kind_of_order_is_decided_in_this_method": false, "net_moment_μB_per_formula_unit": 1.0, "dimensions_of_bonding": 3, "is_polar": false, "nearest_neighbours_Å": {"Cu–F": 1.85, "Zn–F": 1.89}, "neighbours": {"Cu": "6 F (2 at 1.85 and 4 at 1.86 Å) [CuF₆ octahedron, angles 86 to 94°]", "Zn": "6 F at 1.89 to 2.23 Å [ZnF₆ octahedron, uneven bonds, angles 82 to 98°]", "F1": "1 Cu at 1.85 Å and 1 Zn at 1.89 Å (Cu–F–Zn 139°)", "F2": "3 Zn (1 at 1.95, 1 at 2.11 and 1 at 2.23 Å)", "F3": "1 Cu at 1.86 Å and 1 Zn at 1.94 Å (Cu–F–Zn 141°)"}, "shortest_distances_of_other_pairs_Å": {"Zn–Zn": 3.07, "Cu–Zn": 3.5}, "lowest_mixture_of_other_formulas": [{"formula": "ZnF2", "space_group": "P4_2/mnm", "share_of_atoms": 0.545, "formation_energy_eV_per_atom": -2.591, "structure_is_from": "the Materials Project"}, {"formula": "CuF3", "space_group": "R-3c", "share_of_atoms": 0.364, "formation_energy_eV_per_atom": -1.662, "structure_is_from": "our own calculations"}, {"formula": "F2", "space_group": "C2/c", "share_of_atoms": 0.091, "formation_energy_eV_per_atom": -0.048, "structure_is_from": "the Materials Project"}], "energy_above_that_mixture_meV_per_atom": 71}, "notes_on_the_results": {"notes": ["Through its 6 F, Cu shares corners with 6 Zn. Through its 6 F, Zn shares edges with 2 Zn, and corners with 3 Cu and 2 Zn (Zn–F–Zn 167°).", "The magnetic order is undecided, since the lowest states are too close to rank with confidence.", "Its Fermi level lies about 0.4 eV below a gap of about 0.7 eV, with 1 hole between them for every 11 atoms."]}, "run_times": {"relaxation_and_ground_state": ["The learned potential PET-MAD, first guess at the structure, which DFT may not use (11 atoms): 11 s on 4 vCPUs (Intel Xeon).", "r²SCAN single point, 4 runs (11 atoms): from 7 s (200 k-points, light settings) to 22 s (216 k-points, spin-polarised, light settings) on 4 vCPUs (AMD EPYC), summing to 62 s.", "r²SCAN single point, 10 runs (spin-polarised): from 7 s (11 atoms, 252 k-points, light settings) to 24 s (22 atoms, 360 k-points) on 16 vCPUs (AMD EPYC), summing to 2.4 min.", "r²SCAN relaxation (11 atoms, 288 k-points, spin-polarised, 7 steps): 22 s on 16 vCPUs (AMD EPYC).", "r²SCAN single point with band energies, 2 runs (11 atoms, 720 k-points, spin-polarised): 18 s (bands at 51 k-points) and 38 s (bands at 447 k-points) on 16 vCPUs (AMD EPYC).", "Together these used 64 vCPU-minutes."]}}